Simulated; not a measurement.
{"formula": "Pd8Se", "space_group": "I4/mmm", "property": "Bader charges", "method": {"name": "r²SCAN, with Bader's analysis of the density", "program": "our DFT code", "known_error": "In our tests on over 100 crystals, our DFT code's and VASP's mean charges of an element differed by 0.01 e in the median, and by about 0.3 e at most, in perchlorates, where our DFT code's match a calculation with all the electrons."}, "notes": ["A Bader charge is not an oxidation state: in a salt it's usually smaller, and in an alloy it also counts how the atoms share the space.", "Our own script averages the atoms' charges, and gives any maximum of the density on a bond between two like atoms of a non-metal or metalloid to those atoms.", "Electrons between the atoms, as in an electride, count as an atom's unless the density has a maximum there."], "values": {"mean_charges_e": {"Pd": 0.01, "Se": -0.05}, "mean_basin_volumes_Å3": {"Pd": 15.0, "Se": 16.3}}, "structure": {"cell": {"a": 8.33, "c": 3.933}, "sites": [["Pd", "8h", 0.3324, 0.3324, 0], ["Pd", "8i", 0.3336, 0, 0], ["Se", "2a", 0, 0, 0]], "relaxed_in": "r²SCAN", "starting_structure": "a calculated one from the Alexandria database"}, "ground_state": {"method": "r²SCAN", "program": "our DFT code", "energy_above_hull_meV_per_atom": 75, "magnetic_order": "none"}, "run_times": {"this_property": ["Our DFT code, r²SCAN single point with Bader charges (9 atoms, 648 k-points): 25 s on 4 vCPUs (AMD EPYC)."]}}